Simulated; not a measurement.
{"formula": "RuSi", "space_group": "C2/m", "property": "surface energy and work function", "of": {"face": "(2 0 -1)", "termination": "Si, with Ru at 1.29 Å beneath it as cut"}, "method": {"name": "r²SCAN on a slab", "program": "dft", "known_error": "In our r²SCAN tests, work functions were 0.2 eV too low on average and up to 0.7 (37 faces of 16 crystals), and five elements' mean surface energies within 21% of measurement; compounds' are untested."}, "notes": ["The surface stress is rough: in our test on one face of a metal, it went from 0.8 to 1.9 N/m with the mesh and the thickness.", "The cut breaks 40.7 Ru–Si (2.43 to 2.59 Å) and 6.8 Ru–Ru (3.03 Å) bonds per nm², for the two new faces together.", "The slab is bare and stoichiometric. A learned potential (PET-OMat) chose its cut and starting positions, from which r²SCAN relaxed it. A reconstruction may have been missed, and no other thickness was tried."], "values": {"surface_energy_J_per_m2": 2.35, "work_function_eV": 4.79, "tensile_surface_stress_averaged_over_directions_N_per_m": 0.8, "outer_atoms_move_out_from_slab_middle_A": {"Si": -0.21}}, "structure": {"cell": {"a": 8.761, "b": 2.862, "c": 4.217, "beta": 106.31}, "sites": [["Ru", "4i", 0.1184, 0, 0.2984], ["Si", "4i", 0.3755, 0, 0.1868]], "relaxed_in": "r²SCAN", "starting_structure": "a calculated one from the Alexandria database", "slab": {"atoms": 20, "thickness_A": 17.2, "surface_cell": {"a": 2.86, "b": 5.35, "gamma": 74.5}}}, "ground_state": {"method": "r²SCAN", "program": "dft", "energy_above_hull_meV_per_atom": 98, "magnetic_order": "none"}, "notes_on_the_results": {"notes": ["The remaining notes are on the crystal's structure and ground state.", "The crystal lies 98 meV per atom above another structure of this formula, one from the Materials Project in space group P2_13."]}, "run_times": {"this_property": ["The learned potential PET-OMat, first guess at the structure, which DFT may not use (4 atoms): 9 s on 4 vCPUs (AMD EPYC).", "The learned potential PET-OMat, screening and relaxations of candidate slabs, 3 runs (at most 112 atoms): from 31 s (1 face) to 70 s (12 faces) on 16 vCPUs, summing to 2.2 min.", "r²SCAN relaxation in a fixed cell, 3 runs (cell with vacuum): from 16 s (16 atoms, 117 k-points, 5 steps) to 45 s (16 atoms, 104 k-points, 5 steps) on 16 vCPUs, summing to 94 s.", "r²SCAN single point, 6 runs: from 8 s (4 atoms, 3,952 k-points) to 46 s (16 atoms, 247 k-points, cell with vacuum) on 16 vCPUs, summing to 2.4 min.", "Together these used 1.7 vCPU-hours.", "These runs were for 3 cuts of its faces together."]}}